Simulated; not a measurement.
{"formula": "SrMg2Au2In", "space_group": "P-3m1", "property": "optical response and colour of a metal", "method": {"name": "r²SCAN", "program": "dft", "known_error": "In our tests on 21 metals, its reflectance near 633 nm missed the measured one by 4 percentage points in the median, but by 19 to 28 in copper, TiN and AuAl₂, and in an earlier test by 38 in VN."}, "notes": ["The spectrum is that of independent particles, without local fields or spin–orbit coupling. The free electrons' damping isn't calculated, but taken as 0.1 eV. The transitions between bands are smeared by 0.1 eV, and their lifetimes, which would smooth peaks and dips, are left out.", "A reflectance is a flat surface's at normal incidence, and the colour is that of its mirror reflection in daylight. They and ε are means over polarisations. The film is free-standing and has that mean ε, and the sunlight is AM1.5G. The sphere is far smaller than the wavelength, and a value for a range is a mean over photon energy. The dip is the lowest clear local minimum from 390 to 750 nm, and its place is only rough.", "r²SCAN puts the filled d bands of Au too high, so any transitions from them begin too low, in a true metal by some tenths of an eV.", "The lowest plasmon is taken as the first energy at which ε₁ rises through zero with an ε₂ under 2, or under 5 if that zero is sharp. The strongest peak of energy loss can lie far higher. Over 8 eV ε₁ often grazes zero, so the plasmon can be many eV wide, and another zero could have counted. Its energy hasn't been tested against measurement."], "structure": {"cell": {"a": 4.692, "c": 7.374}, "sites": [["Sr", "1a", 0, 0, 0], ["Mg", "2d", "1/3", "2/3", 0.3293], ["Au", "2d", "1/3", "2/3", 0.7185], ["In", "1b", 0, 0, 0.5]], "relaxed_in": "r²SCAN", "starting_structure": "a calculated one from the Alexandria database"}, "values": {"unscreened_plasma_energy_of_free_electrons_eV": 5.08, "least_unscreened_plasma_energy_over_polarisations_eV": 3.56, "polarisation_of_plasmon_and_onset": "across c", "lowest_plasmon_eV": 9.23, "interband_onset_eV": null, "reflectance_percent": {"450 nm": 72, "550 nm": 69, "633 nm": 60, "650 nm": 59}, "permittivity_at_633_nm": {"ε1": -3.2, "ε2": 20}, "dip_in_reflectance": {"wavelength_nm": 660, "reflectance_percent": 59}, "interband_ε2": {"0.5 eV": 62, "0.75 eV": 52, "1 eV": 31, "1.25 eV": 20, "1.5 eV": 19, "2 eV": 21, "3 eV": 7.4, "5 eV": 3.9}, "plasmonic_quality_−ε1/ε2_at_633_nm": 0.16, "colour_CIELAB": {"L*": 85, "a*": -3, "b*": -3, "C*": 4}, "sunlight_absorbed_by_an_opaque_piece_percent": 32, "daylight_through_a_10_nm_film_percent": 20, "width_of_hyperbolic_range_eV": 0.0, "absorption_of_a_small_sphere_in_water_um2_per_um3": {"400 to 700 nm": 14, "700 to 1350 nm": 5.2}, "mean_interband_ε2_from_800_to_2500_nm": 36}, "ground_state": {"method": "r²SCAN", "program": "dft", "energy_above_hull_meV_per_atom": 69, "magnetic_order": "none"}, "notes_on_the_results": {"notes": ["The free electrons' plasma energy is 5.08 eV (5.7 across c and 3.6 along c). The plasmon is given for light polarised across c, where the crystal conducts best. With the transitions between bands, the lowest plasmon lies at 9.23 eV, where that polarisation's ε₁ rises through zero and ε₂, with the free electrons' part, is 1.3.", "Up to 8 eV, the mean ε₂ of the transitions between bands has a local peak of 4.2 at 5.6 eV. For light polarised across c, the ε₂ of the transitions between bands is already over 1 at 0.3 eV, the lowest energy that is looked at, so no onset is given. A clear window, in which it stays under 1 just above the plasmon, is looked for only where the plasmon lies under 5 eV.", "At 633 nm, by axis, ε is −11 + 21i across c and 13 + 18i along c. Depending on the polarisation, it reflects 66% across c and 47% along c, a contrast of 19 points.", "Between 0.5 and 5 eV, a small sphere of it in water absorbs with its most prominent peak at 4.20 eV, where its cross-section for each volume is 180 μm² per μm³ and ε is −3.2 + 2.0i for the polarisation that absorbs most. The sphere's plasmon needs ε₁ near −3.5 and a small ε₂.", "From 1.29 eV to 2.28 eV, ε₁ is negative for one polarisation and positive for another, and that is the widest of several such stretches. But to count as hyperbolic it has to be larger in size than ε₂ in both, and no such range is 0.05 eV wide. Within that stretch it comes nearest at 2.04 eV, where ε is −13 + 21i across c and 14 + 24i along c."]}, "run_times": {"this_property": ["r²SCAN single point with independent-particle optics (6 atoms, 450 k-points, 87 bands, k·p interpolation between the k-points): 65 s on 4 vCPUs (AMD EPYC)."]}}